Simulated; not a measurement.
{"formula": "TiNi", "space_group": "Cmcm", "property": "dilute substitutional solute", "of": {"solute": "Ta"}, "method": {"name": "r²SCAN supercell, relaxed in a fixed cell and corrected for its strain", "program": "dft", "known_error": "In pure non-magnetic metals, plain r²SCAN missed 22 measured heats of solution by 0.13 eV on average and up to 0.5, 32 changes of volume by 0.6 Å³ and up to 3.8, with transition metals' the worst, and 18 bindings with a vacancy by 0.07 eV and up to 0.2, and all three heats at saturation were 0.3 to 0.7 eV too high; no compound was checked."}, "notes": ["One atom of Ta took the place of one of Ti or Ni in a supercell of 48 atoms that repeats every 9.3 Å, and the atoms were relaxed in the fixed cell. Each of two unlike sites was calculated."], "structure": {"cell": {"a": 2.903, "b": 9.371, "c": 3.976}, "sites": [["Ti", "4c", 0, 0.1422, 0.25], ["Ni", "4c", 0, 0.4147, 0.25]], "relaxed_in": "r²SCAN", "starting_structure": "a measured one from the Crystallography Open Database"}, "values": {"replaces": "Ti", "heat_of_solution_from_its_element_eV": 0.17, "chemical_potential_of_the_replaced_atom_for_that_heat_from_its_element_eV": -0.27, "heat_of_solution_at_saturation_eV": 0.28, "change_of_volume_Å3_per_solute_atom": 2.0}, "ground_state": {"method": "r²SCAN", "program": "dft", "energy_above_hull_meV_per_atom": 0, "magnetic_order": "none"}, "notes_on_the_results": {"notes": ["Its heat of solution on Ti is 0.17 eV, counted from bcc Ta (space group Im-3m). That is for the growth of the host that favours the solute most, with a chemical potential, counted from the element at 0 K, of −0.27 eV for Ti, in equilibrium with solid TiNi₃ from the Materials Project. The heat would be 1.93 eV on Ni, in the growth that favours each. So those differences needn't be site preferences. The Ta prefers the site of Ti to that of Ni by 1.99 eV where the host is grown poorest in Ti, and the site of Ti to that of Ni by 1.53 eV where it is poorest in Ni. At saturation the heat on Ti is 0.28 eV, with chemical potentials, counted from the elements at 0 K, of −0.11 eV for Ta and −0.27 eV for Ti, in equilibrium with solid Ta₂Ni from the Materials Project and solid TiNi₃ from the Materials Project. The higher the heat at saturation, the less dissolves.", "With the Ta on Ti, relaxing moves the nearest atoms: 7 Ni by 0.01 Å outwards; 2 Ti by 0.02 Å outwards. The Ta stays on the site, and as nearest neighbours has 7 Ni at 2.53 to 2.60 Å and 2 Ti at 2.92 Å. By the cell's stress and the host's bulk modulus, each atom of Ta would swell the crystal by 2.0 Å³, or 15% of a mean atom's volume. The Ta has next to no moment.", "On Ni the Ta would change the volume by +8.8 Å³, and has 7 Ti at 2.58 to 2.88 Å and 4 Ni at 2.68 to 3.20 Å.", "No site between the atoms was calculated. Each cell was relaxed again after the Ta had been pushed 0.3 Å off its place, so that no symmetry could hold it. That gained no more than 0.02 eV. A lower form may still have been missed. Zero-point motion and the entropy of vibrations are left out.", "The remaining notes are on the crystal's structure and ground state.", "The crystal's relaxation began in space group P2_1/m with 4 atoms in the primitive cell, and ended within 0.03 Å of the higher symmetry of space group Cmcm."]}, "run_times": {"this_property": ["Choice of a supercell: 3 s on 16 vCPUs (AMD EPYC).", "r²SCAN single point, 3 runs (4 atoms, 2,592 k-points): 35 to 42 s each on 4 vCPUs (AMD EPYC), summing to 1.9 min.", "r²SCAN single point, 4 runs (48 atoms): from 91 s (3×3×3 k-mesh, spin-polarised) to 5.5 min (216 k-points) on 16 vCPUs (AMD EPYC), summing to 13 min.", "r²SCAN relaxation in a fixed cell, 6 runs (48 atoms, 3×3×3 k-mesh): from 57 s (4 steps) to 3.0 min (9 steps) on 16 vCPUs, summing to 9.2 min.", "Together these used 6.2 vCPU-hours.", "Its runs, timed or not, include those on the perfect crystal, but not any shared ones behind its elements' energies and its competing phases."]}}